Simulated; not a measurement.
{"material": "amorphous La₅₃Ti₄₇ oxide", "family": "optical oxide films and glasses", "design": {"base": "Ti", "second": "La", "second_percent": 53, "third": null, "third_percent": 0, "fourth": null, "fourth_percent": 0}, "nominal_atomic_percent": {"La": 19.38, "O": 63.44, "Ti": 17.18}, "method": "One cell of this glass, which learned potentials quenched from the melt and DFT then relaxed. One cell's values scatter about the glass's. Springs kept the hot anions from pairing. So fast a quench leaves more disorder than a real glass has, and the composition may really crystallise or unmix. VASP then calculated the cells in r²SCAN+rVV10 at one k-point, without spin. A cell counts as relaxed if no force is over 0.15 eV/Å. A learned potential proposes how the ions follow a strain or a field, and directions in which it slides are pinned. That can leave one cell's modulus a fifth too high. The moduli are Voigt's averages, an upper bound. Neighbours are counted within 1.32 times the cation's usual distance to its three nearest anions, and their means are over the cations. The mean bond length averages each kind of bond's median. The formation energy is from the elements' crystals and molecules, whose runs had their own cutoff and k-meshes, with no correction. The electrons' responses are plain r²SCAN's. The spectrum is of independent electrons on a finer mesh, with the empty bands raised by HSE06's shift. Tauc's line is fitted where α is 30,000 to 200,000 per cm, and no gap is given where it ends well below the cells' lowest transitions. The index is at 633 nm, from ε∞ in a finite field, with that spectrum's dispersion.", "check_against_measurements": {"summary": "Against measurements on dense films and bulk glasses of oxides and oxynitrides, this method's mean error, and its root-mean-square error in a change, were: density 1% low and 5% (45 cases); Young's modulus 18% low and 21% (29 cases); index 1% high and 3% (34 cases); dielectric constant κ 3% low and 37% (76 cases); Tauc gap 13% low and 23% (31 cases, and 1 with no value). Over amorphous materials of all sorts, they were 1% high and 2% for 50 bond lengths, and 1% high and 13% for 53 coordination numbers. No formation energy or thermal conductivity was compared.", "properties": {"density": {"bar": "met", "least_change_taken_as_resolved": "12%"}, "Young's modulus": {"bar": "missed, with an error in a change of 21% (23% among films), against a bar of 11% and 64% for predicting no change", "least_change_taken_as_resolved": "26%"}, "refractive index": {"bar": "missed, with an error in a change of 4.1% among films, against a bar of 3.5% and 19% for predicting no change", "least_change_taken_as_resolved": "7%"}, "dielectric constant κ": {"bar": "missed, with an error in a change of 37% (45% among films), against a bar of 15% and 90% for predicting no change", "least_change_taken_as_resolved": "57%"}, "Tauc gap": {"bar": "missed, with an error in a change of 23%, against a bar of 9% and 39% for predicting no change", "least_change_taken_as_resolved": "26%"}, "mean bond length": {"bar": "missed, with an error in a change of 2.7% among films, against a bar of 2% and 22% for predicting no change", "least_change_taken_as_resolved": "4%"}, "mean coordination number": {"bar": "missed, with an error in a change of 13% (15% among films), against a bar of 10% and 69% for predicting no change", "least_change_taken_as_resolved": "17%"}}}, "known_limit": "In the comparison with measurements, five of nine films with much La or Zr had a calculated κ of 1.6 to 1.8 times the measured one, though two of LaLuO₃ had a third too little. So a rise in κ that comes from adding either may not be real.", "atoms_in_the_cell": {"La": 18, "O": 61, "Ti": 17}, "density_g_per_cm3": 5.183, "youngs_modulus_gpa": 88.12, "mean_coordination": 6.114, "mean_bond_length_angstrom": 2.246, "formation_energy_ev_per_atom": -3.581, "bulk_modulus_gpa": 83.423, "shear_modulus_gpa": 33.279, "failures": [], "structure_from_the_learned_potential": {"cubic_cell_side_angstrom": 11.157, "positions_angstrom": {"La": [[1.161, 10.271, 4.808], [5.618, 2.544, 10.025], [10.08, 7.54, 5.696], [6.223, 8.56, 7.729], [8.187, 10.663, 5.06], [9.668, 7.586, 9.708], [1.983, 7.886, 8.129], [9.424, 3.908, 4.258], [0.36, 0.896, 9.187], [6.118, 9.98, 0.235], [4.213, 4.951, 6.742], [1.984, 2.679, 4.623], [5.751, 2.375, 4.036], [4.253, 0.684, 7.042], [8.924, 1.505, 1.083], [11.12, 4.601, 7.621], [3.91, 5.068, 1.904], [1.498, 7.585, 0.872]], "O": [[10.647, 2.102, 10.937], [4.371, 7.106, 8.401], [1.933, 0.776, 0.229], [9.742, 3.982, 1.426], [2.425, 6.598, 2.859], [10.126, 5.084, 9.823], [1.261, 9.63, 2.34], [7.7, 8.568, 1.371], [8.285, 10.916, 2.605], [11.04, 6.912, 7.69], [2.193, 5.406, 8.322], [9.418, 8.524, 3.452], [5.748, 7.573, 10.963], [10.247, 9.959, 5.678], [8.377, 7.373, 7.482], [10.085, 10.101, 9.181], [4.374, 6.978, 5.205], [2.766, 0.499, 2.653], [2.345, 5.249, 5.322], [7.633, 9.124, 9.574], [6.485, 5.737, 6.11], [4.15, 2.789, 5.737], [8.369, 3.855, 7.802], [3.415, 9.527, 0.519], [5.359, 7.089, 2.59], [7.489, 10.609, 7.327], [10.366, 10.668, 0.933], [9.277, 1.288, 8.211], [2.098, 0.824, 5.97], [4.413, 4.421, 9.184], [4.866, 10.169, 9.339], [1.38, 7.974, 5.58], [1.264, 4.943, 0.351], [10.275, 7.868, 1.132], [7.691, 3.199, 10.958], [3.452, 3.303, 0.153], [2.066, 10.261, 8.93], [5.616, 0.151, 4.953], [6.695, 5.867, 8.893], [7.608, 0.462, 10.487], [6.219, 2.023, 7.853], [4.787, 0.957, 0.595], [3.713, 2.848, 2.727], [7.972, 2.065, 5.436], [10.497, 5.982, 3.481], [8.364, 6.152, 0.832], [3.258, 9.084, 3.978], [1.102, 3.371, 9.449], [9.255, 5.37, 6.013], [7.734, 6.22, 3.32], [6.034, 5.125, 0.796], [0.01, 3.292, 5.561], [0.211, 1.152, 3.003], [5.206, 10.054, 2.661], [3.418, 6.109, 10.865], [7.521, 3.162, 2.572], [4.345, 9.559, 6.428], [0.795, 7.866, 9.998], [6.599, 8.616, 5.034], [3.567, 1.333, 9.226], [5.383, 4.782, 3.936]], "Ti": [[5.041, 9.53, 4.723], [8.409, 10.732, 8.986], [7.798, 5.618, 7.329], [9.375, 6.819, 2.441], [3.333, 1.795, 1.188], [2.618, 6.949, 4.616], [3.459, 9.971, 2.33], [6.058, 6.399, 4.257], [9.214, 9.489, 1.92], [0.825, 0.122, 1.677], [6.631, 6.948, 1.257], [5.055, 6.177, 9.774], [7.956, 2.185, 7.311], [7.801, 4.33, 1.126], [2.511, 4.546, 9.951], [10.902, 4.004, 11.009], [3.322, 10.849, 10.048]]}}, "structure_relaxed_by_dft": {"cubic_cell_side_angstrom": 11.119, "positions_angstrom": {"La": [[1.16, 10.242, 4.798], [5.614, 2.572, 10.009], [10.065, 7.511, 5.673], [6.194, 8.522, 7.689], [8.143, 10.612, 5.034], [9.646, 7.585, 9.674], [1.997, 7.849, 8.083], [9.403, 3.864, 4.229], [0.357, 0.899, 9.155], [6.069, 9.953, 0.231], [4.22, 4.921, 6.709], [1.979, 2.668, 4.623], [5.734, 2.339, 4.008], [4.242, 0.667, 7.033], [8.866, 1.499, 1.092], [11.074, 4.568, 7.599], [3.898, 5.048, 1.895], [1.502, 7.576, 0.869]], "O": [[10.662, 2.077, 10.989], [4.359, 7.077, 8.353], [1.949, 0.758, 0.223], [9.718, 4.016, 1.458], [2.417, 6.566, 2.837], [10.072, 5.063, 9.805], [1.235, 9.625, 2.326], [7.663, 8.553, 1.335], [8.266, 10.879, 2.62], [11.004, 6.886, 7.681], [2.174, 5.381, 8.285], [9.349, 8.463, 3.45], [5.715, 7.555, 10.915], [10.212, 9.92, 5.657], [8.354, 7.361, 7.443], [10.048, 10.081, 9.162], [4.345, 6.95, 5.165], [2.753, 0.516, 2.66], [2.335, 5.201, 5.304], [7.605, 9.089, 9.536], [6.452, 5.749, 6.102], [4.145, 2.768, 5.72], [8.341, 3.838, 7.772], [3.412, 9.512, 0.503], [5.359, 7.068, 2.588], [7.441, 10.604, 7.311], [10.318, 10.621, 0.925], [9.259, 1.304, 8.188], [2.078, 0.825, 5.982], [4.382, 4.408, 9.139], [4.83, 10.117, 9.273], [1.384, 7.943, 5.576], [1.26, 4.935, 0.364], [10.244, 7.832, 1.137], [7.704, 3.2, 10.9], [3.437, 3.297, 0.146], [2.04, 10.241, 8.847], [5.597, 0.121, 4.929], [6.679, 5.849, 8.865], [7.568, 0.473, 10.448], [6.193, 2.033, 7.841], [4.84, 1.014, 0.654], [3.68, 2.851, 2.721], [7.931, 2.059, 5.4], [10.498, 5.962, 3.5], [8.329, 6.146, 0.808], [3.23, 9.043, 3.944], [1.076, 3.352, 9.423], [9.217, 5.343, 5.986], [7.729, 6.151, 3.304], [6.012, 5.095, 0.76], [11.118, 3.267, 5.564], [0.191, 1.174, 3.012], [5.188, 10.007, 2.635], [3.393, 6.095, 10.812], [7.497, 3.121, 2.548], [4.299, 9.507, 6.397], [0.812, 7.877, 9.967], [6.572, 8.565, 5.023], [3.559, 1.329, 9.211], [5.385, 4.745, 3.926]], "Ti": [[5.008, 9.475, 4.7], [8.364, 10.698, 8.963], [7.785, 5.608, 7.297], [9.371, 6.77, 2.442], [3.335, 1.793, 1.187], [2.595, 6.894, 4.601], [3.438, 9.95, 2.321], [6.054, 6.368, 4.233], [9.175, 9.441, 1.911], [0.791, 0.157, 1.665], [6.614, 6.922, 1.23], [5.046, 6.163, 9.738], [7.924, 2.174, 7.282], [7.788, 4.321, 1.115], [2.507, 4.537, 9.914], [10.876, 3.988, 10.98], [3.288, 10.795, 9.987]]}}, "run_times": ["melt and quench on the learned potential PET-MAD-S 1.6 (with VASP's single points, to correct its pressure), 5 runs (101 to 104 atoms): 7,228 to 13,974 s each on 4 vCPUs (AMD EPYC).", "r²SCAN+rVV10 relaxation in VASP, 6 runs (96 to 104 atoms): 548 to 1,633 s each on 16 vCPUs (AMD EPYC, Intel Xeon).", "r²SCAN response to a field in VASP, 4 runs (101 to 104 atoms): 1,892 to 3,239 s each on 16 vCPUs (AMD EPYC, Intel Xeon).", "r²SCAN+rVV10 force constants in VASP, 4 runs (101 to 104 atoms): 1,033 to 2,162 s each on 16 vCPUs (AMD EPYC, Intel Xeon).", "r²SCAN+rVV10 elastic constants in VASP, 6 runs (96 to 104 atoms): 1,352 to 4,797 s each on 16 vCPUs (AMD EPYC, Intel Xeon).", "HSE06 levels in VASP, 4 runs (101 to 104 atoms): 408 to 583 s each on 16 vCPUs (AMD EPYC).", "r²SCAN optical spectrum in VASP, 4 runs (101 to 104 atoms): 1,147 to 2,322 s each on 16 vCPUs (AMD EPYC).", "melt and quench on the learned potential PET-MAD-S 1.6 (96 atoms): 8,817 s on 4 vCPUs (AMD EPYC)."]}